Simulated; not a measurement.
{"film": "amorphous In–Zn oxide (In:Zn = 1:5)", "defect": "one N in place of an O", "series": "N atoms in place of O in amorphous In–Zn oxide (In:Zn = 1:5), from site to site", "method": "Plane-wave PAW DFT in our DFT code, at the one k-point (¼, ¼, ¼) and at the film's own fixed lattice. r²SCAN found the structures, with the middle of a smooth cutoff at 330 eV in the searches and then at 540 eV. HSE06, DD-PBE0 and HISS are single points at those structures, at 510 eV. DD-PBE0 has 1/ε∞ = 0.253 of exact exchange, by the film's calculated ε∞, and HISS is a double range-separated hybrid. An even number of electrons was relaxed without spin, and then tested for a lower magnetic state in r²SCAN, but not in the hybrids. \"HSE06, relaxed\" is no single point, but has each structure converged again in HSE06. At each charge DFT relaxed starting structures about the site. Where a first round of those gave a form of the wanted sort, with an even number of electrons, a learned potential proposed more. The lowest form of that sort was taken, which needn't be the lowest in the cell. Where hops were searched, it then settled, step by step, into any lower minimum that it reaches with its charge kept, either over less than 0.2 eV or, if that minimum is no hop away, by a way no higher than its lowest hop. The film wasn't annealed about it. At −1 it's the ion N³⁻ at the chosen O's site, or within 2.5 Å of it. At 0 that N has one hole, and at +1 it's bonded to a neighbouring O, wherever the two then lie. A lone N with two holes, or one that is bonded to several O, wasn't searched. A single hole counts as trapped if two atoms have at least 0.45 of its spin in r²SCAN, by Hirshfeld's moments. r²SCAN tends to spread a hole, and to distort the film too little about it. It may find none where a hybrid would, and the hybrids' single points may bind one too weakly. That, or a missed form, would make the correlation energy U too low. A formation energy has the Fermi level at the same method's conduction edge, counts N from ½N₂ and O from ½O₂ at rest, and has Kumagai and Oba's correction for a charge's images. A level (q/q′) is the Fermi level at which those charges' lowest forms tie. Unless they say otherwise, levels are counted from the same method's conduction edge in the perfect cell, with its atoms at rest, so a positive one is in the band. The valence edge is that cell's highest filled level, and a level under it means that the holes would rather be in the band. Two charges' forms may lie at different places, and what is calculated from both then includes the energy of that move. The edges are from a 2×2×2 mesh through Γ. Electrons that spread over more than a quarter of the atoms are the band's, and give no value. Atoms' charges and spins, lengths and harmonic wavenumbers are r²SCAN's, the last with all but the defect's own atoms held. A free energy adds the ideal gases, those atoms' modes and an O₂'s spin states, less the chosen O's three modes for each O of the film that those atoms include or replace, and no other change in the film's vibrations or edges. To see whether the glass itself had relaxed, each of r²SCAN's forms was undone and relaxed, which can miss a gain. A form one hop away wasn't, and may include one. It's the end of a hop that was recorded, and others may end lower. In, Ga and Zn count as bonded to O, F or N within 2.65, 2.35 and 2.5 Å, and to Cl within 0.35 more. Two anions are bonded within 2.1 Å, or 2.3 with Cl. A metal's count of O leaves out an added O₂. Its bond to O is broken or made if it passes that length by 0.15 Å on both sides. Coordinates are in Å from the middle of the defect's anions, or from the O that has most of a lone hole, as are a form's distances to the chosen site and to other forms. The film's change leaves out any atom that is added or taken out, with its bonds.", "film's_making": "The film is modelled by 6 cubic, periodic and stoichiometric cells of 150 atoms, with no surface and no hydrogen of their own. A learned potential cooled each from a melt, at 30 K/ps from 1,900 to 700 K, at no pressure. Most compositions were cooled more slowly, but those like this one then tend to crystallise. 2 more of this film's cells were dropped for beginning to crystallise. r²SCAN relaxed the cells to zero pressure, though a cube keeps a shear stress of about 1 GPa, and aged them: it put a vacancy (neutral, and +2) or a proton at each O, or a hydride beside each metal atom, relaxed, undid that and relaxed again, and kept any form that was over 0.04 eV lower with no O–O or metal–metal bond. A wider search can still find lower ones. A sputtered or ALD film isn't made so, and its structure may differ.", "known_errors": "At 30 sites of ten such defects in three compositions, r²SCAN's search was repeated with up to twice the starts and other random shakes. Of their 55 forms, 51 kept their energy within 0.05 eV. The other four differed by 0.3 to 0.5 eV (20 to 35% of r²SCAN's mean gap), two each way, so a search can miss a lower form. In cells four times as large, relaxed again in r²SCAN at the lower cutoff and with no new search, 55 formation energies moved by 0.13 eV, and 39 levels by 0.12 (root mean squares; both about 9% of that gap). Those of charged added O, of two holes and of two trapped electrons moved by up to 0.5. At the same structures, 16 r²SCAN levels differed in VASP by 0.04 eV, and 47 formation energies by 0.08 (root mean squares; 3 and 6% of that gap). From each method's conduction edge, 27 two-electron levels of added O, and of N, F or Cl in an O's place, lay on average 0.60 eV higher in r²SCAN than in the RPA with G₀W₀'s edge, and 0.42 higher in HSE06 (20 and 14% of G₀W₀'s gap). DD-PBE0's and HISS's differed from the RPA's by 2 and 4% of it (root mean squares).", "lab_check": "No energy or level of this defect in an amorphous film was compared with a measurement, so those and their trends with composition are unchecked. In crystals, the enthalpies of making Zn₃N₂, GaN and InN from their metals' oxides and N₂, with O₂ given off, were compared with measured ones, at 298 K and with r²SCAN's harmonic modes. HSE06's were 8% too low (0.39 eV for each N; a root mean square), which misses our bar of 0.2 eV, DD-PBE0's 8%, r²SCAN's 6% and HISS's 3%. HSE06's changes between metals were off by 22% of the measured changes, within our bar of 50%. In crystalline ZnO, the (0/−1) level's depth under the conduction edge was compared with a measured optical threshold. HSE06's was 45% too shallow (0.95 eV), which misses our bar of 0.3 eV, r²SCAN's 72%, DD-PBE0's 30% and HISS's 27%, though a threshold can overstate a level's depth. There HSE06 puts most of the neutral form's hole on N, as is observed. The level's change between oxides is unchecked. HSE06's gap of amorphous InGaZnO₄ is 21% under measured ones, and DD-PBE0's and HISS's are 8 to 9% over.", "cell": {"atoms": "In12 Zn60 O78", "side_Å": 12.22, "film's_density_g/cm³": 5.92}, "site": "cell 6, site 72 (In2Zn), an O that was chosen at random, apart from its cell's others", "that_O_in_the_perfect_film": {"its_metals_(and_how_many_O_each_has)": "Zn at 1.94 Å (4 O), In at 2.09 Å (6 O), In at 2.25 Å (6 O)", "Bader_charge_e": -1.28, "electron's_potential_energy_over_the_mean_at_O_eV": 0.43, "atoms_within_3.5_Å_of_it_xyz": "O 0.00 0.00 0.00; Zn -1.59 0.61 0.94; In 1.64 -1.02 0.78; In -0.75 -1.12 -1.81; Zn 0.98 2.29 1.01; O 0.75 -2.50 -0.94; O -1.93 0.61 -2.02; O -1.19 2.53 0.89; O 2.44 1.01 1.29; O 1.12 -0.59 -2.86; In 1.43 1.38 -2.43; Zn -0.55 -3.16 0.37; O -2.10 -2.40 -0.82; O -1.49 0.22 2.93; O -1.60 -2.43 1.80; Zn -1.60 2.86 -1.02; O 0.16 2.89 -1.96"}, "cell's_gap_eV": {"r²SCAN": 0.99, "HSE06": 2.12, "DD-PBE0": 2.84, "HISS": 3.03, "HSE06, relaxed": 2.14}, "calculated_static_permittivity_in_the_correction": 12.1, "charges": [{"charge": "+1", "starting_structures": "33, of which 1 shared their charge with a band, or had no bond to hold it", "it_is": "N bonded to an O", "bonds": ["O–N at 1.523 Å"], "its_anions": [{"atom": "O", "its_metals_(and_how_many_O_each_has)": "Zn at 1.94 Å (4 O), In at 2.20 Å (5 O), In at 2.56 Å (5 O)", "Bader_charge_e": -0.9}, {"atom": "N", "its_metals_(and_how_many_O_each_has)": "Zn at 1.95 Å (3 O), In at 2.11 Å (5 O), In at 2.29 Å (5 O)", "Bader_charge_e": -0.85}], "from_the_chosen_site_Å": 0.57, "film's_change": {"furthest_move": "O by 2.06 Å", "move_over_0.5_Å": "1 O and 1 Zn", "bonds_broken": "2 Zn–O", "bonds_made": "1 In–O"}, "atoms_within_3.5_Å_xyz": "O 0.51 0.55 -0.13; N -0.51 -0.55 0.13; In 1.10 -1.81 0.67; Zn -2.05 0.25 1.02; Zn 0.25 2.19 0.87; In 0.94 1.00 -2.24; In -1.22 -1.52 -1.82; O -1.80 2.19 0.85; O 0.69 -0.98 -2.81; O -2.36 0.26 -2.05; O 0.27 -3.04 -0.98; O -0.33 2.60 -1.98; O 2.93 -1.50 -0.35; Zn -2.11 2.53 -1.07; O 2.87 1.27 -1.49; O 1.05 -1.71 2.84", "its_own_atoms'_wavenumbers_cm⁻¹": [785, 666, 500, 432, 302, 247], "highest_filled_Kohn–Sham_level,_where_it's_over_the_valence_edge_and_lies_at_the_defect,_from_the_conduction_edge_eV": {"r²SCAN": -0.58, "HSE06": -1.5, "DD-PBE0": -2.21, "HISS": -2.32, "HSE06, relaxed": -1.45}, "formation_energy_eV": {"r²SCAN": 4.39, "HSE06": 4.5, "DD-PBE0": 4.82, "HISS": 5.0, "HSE06, relaxed": 4.51}, "of_which_the_images'_correction_in_r²SCAN_eV": 0.11, "to_add_for_a_free_energy_eV": {"against": "1 bar of N₂ and 0.2 bar of O₂", "100 °C": -0.03}}, {"charge": "0", "starting_structures": "9, of which 2 shared their charge with a band, or had no bond to hold it", "its_anions": [{"atom": "N", "its_metals_(and_how_many_O_each_has)": "Zn at 2.04 Å (3 O), Zn at 2.10 Å (3 O), In at 2.18 Å (5 O), In at 2.34 Å (4 O)", "Bader_charge_e": -1.25, "spin": 0.54}], "atoms_with_at_least_0.1_of_the_hole's_spin": [{"atom": "N", "its_metals_(and_how_many_O_each_has)": "Zn at 2.04 Å (3 O), Zn at 2.10 Å (3 O), In at 2.18 Å (5 O), In at 2.34 Å (4 O)", "Bader_charge_e": -1.25, "spin": 0.54, "is_the_defect's_own_atom": true}, {"atom": "O", "its_metals_(and_how_many_O_each_has)": "Zn at 1.96 Å (3 O), Zn at 1.99 Å (4 O), Zn at 2.10 Å (4 O), In at 2.31 Å (5 O)", "Bader_charge_e": -1.21, "spin": 0.2, "from_the_first_Å": 2.68, "is_the_defect's_own_atom": false}], "from_the_chosen_site_Å": 0.59, "film's_change": {"furthest_move": "In by 0.50 Å"}, "atoms_within_3.5_Å_xyz": "N 0.00 0.00 0.00; Zn -1.82 0.28 0.89; Zn 0.78 1.68 0.99; In 1.34 -1.56 0.72; In 0.81 0.80 -2.04; O 2.27 0.46 1.36; In -1.15 -1.78 -2.03; O -1.71 2.22 0.94; O -2.19 0.02 -2.04; O 0.35 -2.92 -0.91; O -0.30 2.53 -1.89; O 0.76 -1.11 -2.88; O 2.83 1.08 -1.51; O -1.79 -0.20 2.90; Zn -2.04 2.66 -0.91", "formation_energy_eV": {"r²SCAN": 4.43, "HSE06": 4.63, "DD-PBE0": 4.64, "HISS": 4.81, "HSE06, relaxed": 4.61}}, {"charge": "−1", "starting_structures": "21", "it_is": "a nitride ion", "its_anions": [{"atom": "N", "its_metals_(and_how_many_O_each_has)": "Zn at 1.99 Å (3 O), Zn at 2.13 Å (3 O), In at 2.15 Å (5 O), In at 2.27 Å (4 O), In at 2.59 Å (5 O)", "Bader_charge_e": -1.51}], "from_the_chosen_site_Å": 0.49, "film's_change": {"furthest_move": "In by 0.54 Å", "move_over_0.5_Å": "1 In", "bonds_broken": "1 Zn–O"}, "atoms_within_3.5_Å_xyz": "N 0.00 0.00 0.00; Zn -1.74 0.36 0.90; Zn 0.88 1.64 1.04; In 1.41 -1.39 0.83; In 0.86 0.88 -1.92; In -1.05 -1.55 -1.79; O 2.43 0.52 1.52; O -2.22 0.16 -2.01; O 0.44 -2.87 -0.84; O -1.71 2.29 1.02; O 0.83 -1.02 -2.82; O -0.25 2.61 -1.82; O 2.88 1.15 -1.40; O -1.74 -0.13 2.97; Zn -2.00 2.72 -0.84", "its_own_atoms'_wavenumbers_cm⁻¹": [583, 470, 352], "highest_filled_Kohn–Sham_level,_where_it's_over_the_valence_edge_and_lies_at_the_defect,_from_the_conduction_edge_eV": {"HSE06": -1.33, "DD-PBE0": -2.03, "HISS": -2.08, "HSE06, relaxed": -1.38}, "formation_energy_eV": {"r²SCAN": 4.11, "HSE06": 3.9, "DD-PBE0": 3.6, "HISS": 3.72, "HSE06, relaxed": 3.88}, "of_which_the_images'_correction_in_r²SCAN_eV": 0.12, "to_add_for_a_free_energy_eV": {"against": "1 bar of N₂ and 0.2 bar of O₂"}}], "between_the_charges'_forms_in_r²SCAN_Å": {"+1 and 0": 0.1, "+1 and −1": 0.2, "0 and −1": 0.1}, "levels_from_the_conduction_edge_eV": {"(+1/−1)": {"r²SCAN": -0.14, "HSE06": -0.3, "DD-PBE0": -0.61, "HISS": -0.64, "HSE06, relaxed": -0.32}, "(+1/0)": {"r²SCAN": 0.04, "HSE06": 0.13, "DD-PBE0": -0.18, "HISS": -0.19, "HSE06, relaxed": 0.1}, "(0/−1)": {"r²SCAN": -0.32, "HSE06": -0.73, "DD-PBE0": -1.04, "HISS": -1.09, "HSE06, relaxed": -0.73}}, "those_levels_over_the_valence_edge_eV": {"(+1/−1)": {"r²SCAN": 0.85, "HSE06": 1.82, "DD-PBE0": 2.22, "HISS": 2.39, "HSE06, relaxed": 1.83}, "(+1/0)": {"r²SCAN": 1.03, "HSE06": 2.25, "DD-PBE0": 2.66, "HISS": 2.84, "HSE06, relaxed": 2.24}, "(0/−1)": {"r²SCAN": 0.67, "HSE06": 1.39, "DD-PBE0": 1.79, "HISS": 1.94, "HSE06, relaxed": 1.41}}, "correlation_energy_U,_the_second_electron's_level_less_the_first's_eV": {"r²SCAN": -0.36, "HSE06": -0.86, "DD-PBE0": -0.86, "HISS": -0.9, "HSE06, relaxed": -0.83}, "stablest_of_these_charges_at_the_conduction_edge,_before_any_hop": {"r²SCAN": "−1", "HSE06": "−1", "DD-PBE0": "−1", "HISS": "−1", "HSE06, relaxed": "−1"}, "those_methods_agree_on_it": true, "repeats": [{"method": "Exact exchange with RPA correlation in our DFT code, on r²SCAN's orbitals, with a screening cutoff of 200 eV and at the same k-point and structures. The program warns of so coarse a mesh, but in one InGaZnO₄ cell a 2×2×2 one moved a level and two barriers of vacancies or H by under 0.01 eV (about 1% of a barrier). The gap and the edge are G₀W₀'s, on r²SCAN, with a 2×2×2 mesh and a screening cutoff of 100 eV, and the images' correction is r²SCAN's.", "cell's_gap_eV": 2.46, "level_(+1/−1)_from_the_conduction_edge_eV": -0.67}], "note_on_the_runs": "A run of rough relaxations has up to four, with the time of all and the steps of the longest.", "run_times": ["rough r²SCAN relaxations of a search, in our DFT code, 33 runs (150 atoms): 56 to 1,873 s each on 4 vCPUs (AMD EPYC, Intel Xeon).", "relaxations with a learned potential, and not DFT, 2 runs (150 atoms): 5 to 7 s each on one shared H100.", "r²SCAN relaxation and single point, in our DFT code, 6 runs (150 atoms): 115 to 377 s each on 8 vCPUs (AMD EPYC, Intel Xeon).", "single points in HSE06, DD-PBE0, HISS, with the search for lower states, in our DFT code, 3 runs (150 atoms): 38 to 82 s each on one H100.", "HSE06 relaxation and single point, in our DFT code, 3 runs (150 atoms): 20 to 40 s each on one H100.", "r²SCAN force constants by finite differences, in our DFT code, 3 runs (150 atoms): 154 to 387 s each on 8 vCPUs (AMD EPYC, Intel Xeon).", "the molecule N₂ in each method, with its modes, in our DFT code (2 atoms): 181 s on 8 vCPUs (AMD EPYC).", "the molecule O₂ in each method, in our DFT code (2 atoms): 44 s on one H200.", "single point with r²SCAN, then GW, in our DFT code (150 atoms): 34 s on one H100.", "single point with r²SCAN, then the RPA, in our DFT code, 2 runs (150 atoms): 67 to 70 s each on one H100.", "rough r²SCAN relaxations of a search, in our DFT code (150 atoms): 28 s on 8 vCPUs (AMD EPYC).", "single points in HSE06, DD-PBE0, HISS, with the search for lower states, in our DFT code (150 atoms): 672 s on 16 vCPUs (Intel Xeon).", "HSE06 relaxation and single point, in our DFT code (150 atoms): 268 s on 16 vCPUs (AMD EPYC).", "single points in r²SCAN, HSE06, DD-PBE0, HISS, with the search for lower states, in our DFT code (150 atoms): 3,629 s on 16 vCPUs (AMD EPYC).", "single points in HSE06, with the search for lower states, in our DFT code (150 atoms): 1,256 s on 16 vCPUs (AMD EPYC)."]}